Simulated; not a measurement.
{"formula": "CaAg2InCl8", "space_group": "P2/m", "property": "relaxed structure and formation energy", "method": {"name": "r²SCAN+rVV10", "program": "dft", "known_error": "On compounds with a large volume per atom in our tests, it missed measured formation enthalpies by 0.06 eV per atom and volumes by 1.7% on average. Its competing phases and elements may have used any of our builds. Put on one zero, their energies agreed within 0.13 meV per atom in nine of ten, but about one magnetic run in fifty ended in another state."}, "notes": ["The hull is built from a list of measured and predicted phases of these elements, in the same method. Most of those were relaxed by a learned potential and then loosely by DFT, which in a few left the potential's cell as it was.", "In our tests the cohesive energies of 22 transition metals missed by 0.4 eV per atom on average, and a compound carries its elements' errors in proportion.", "A label such as Cl1 counts that element's sites, in the structure's order.", "The formation energy is relative to fcc Ag, fcc Ca, fcc In and Cl₂ molecules.", "Our list of phases has no other structure of this formula, so none was compared.", "Its gap is called direct or indirect in the zone of the magnetic cell, which is twice as large as the crystal's primitive cell and folds its bands.", "r²SCAN+rVV10 can choose the wrong magnetic order, or give one to a crystal that really has none."], "caution": "Some of these results are doubtful; see the notes after them.", "structure": {"cell": {"a": 6.068, "b": 7.76, "c": 6.42, "beta": 94.41}, "sites": [["Ag", "2i", 0, 0.255, 0], ["Ca", "1g", 0.5, 0, 0.5], ["In", "1h", 0.5, 0.5, 0.5], ["Cl", "2m", 0.2323, 0, 0.1417], ["Cl", "2n", 0.2469, 0.5, 0.1545], ["Cl", "4o", 0.2678, 0.2689, 0.6458]], "relaxed_in": "r²SCAN+rVV10", "before_relaxation": {"source": "a calculated one from the Alexandria database", "space_group": "P2/m", "cell": {"a": 6.381, "b": 7.852, "c": 6.68, "beta": 96.76}, "sites": [["Ag", "2i", 0, 0.251, 0], ["Ca", "1g", 0.5, 0, 0.5], ["In", "1h", 0.5, 0.5, 0.5], ["Cl", "2m", 0.2198, 0, 0.1524], ["Cl", "2n", 0.2199, 0.5, 0.1654], ["Cl", "4o", 0.291, 0.2695, 0.6496]]}}, "values": {"formation_energy_eV_per_atom": -1.419, "energy_above_hull_meV_per_atom": 37, "cohesive_energy_eV_per_atom": 3.23, "band_gap_eV": 0.25, "gap_is_direct": false, "least_direct_gap_eV": 0.29, "density_g_per_cm3": 3.6, "volume_Å3_per_atom": 25.12, "magnetic_order": "antiferromagnetic", "kind_of_order_is_decided_in_this_method": true, "net_moment_μB_per_formula_unit": 0.0, "dimensions_of_bonding": 3, "is_polar": false, "nearest_neighbours_Å": {"In–Cl": 2.51, "Ag–Cl": 2.56, "Ca–Cl": 2.71}, "neighbours": {"Ag": "6 Cl (2 at 2.56, 2 at 2.57 and 2 at 2.90 Å) [AgCl₆ octahedron, uneven bonds, angles 79 to 98°]", "Ca": "6 Cl (2 at 2.71 and 4 at 2.72 Å) [CaCl₆ octahedron, angles 80 to 100°]", "In": "6 Cl (4 at 2.51 and 2 at 2.60 Å) [InCl₆ octahedron]", "Cl1": "2 Ag at 2.56 Å and 1 Ca at 2.71 Å", "Cl2": "2 Ag at 2.57 Å and 1 In at 2.60 Å", "Cl3": "1 In at 2.51 Å, 1 Ca at 2.72 Å and 1 Ag at 2.90 Å"}, "shortest_distances_of_other_pairs_Å": {"Ag–Ag": 3.8, "Ca–In": 3.88}, "lowest_mixture_of_other_formulas": [{"formula": "InCl3", "space_group": "C2/m", "share_of_atoms": 0.333, "formation_energy_eV_per_atom": -1.461, "structure_is_by_analogy": true}, {"formula": "CaCl2", "space_group": "Pbca", "share_of_atoms": 0.25, "formation_energy_eV_per_atom": -2.808, "structure_is_by_analogy": true}, {"formula": "Ag3Cl5", "space_group": "C2/m", "share_of_atoms": 0.222, "formation_energy_eV_per_atom": -0.621, "structure_is_by_analogy": true}, {"formula": "Ag3Cl4", "space_group": "P-1", "share_of_atoms": 0.194, "formation_energy_eV_per_atom": -0.66, "structure_is_by_analogy": true}], "energy_above_that_mixture_meV_per_atom": 37}, "notes_on_the_results": {"notes": ["DFT reaches this structure both by itself and after a learned potential has taken the relaxation's first steps. No distortion of lower symmetry was looked for, except any that an order of spins or orbitals brings, so the crystal may be unstable against one.", "Through its 6 Cl, Ag shares edges with 2 Ag, and corners with 4 Ca and 4 In. Through its 6 Cl, Ca shares edges with 2 In, and corners with 8 Ag. Through its 6 Cl, In shares edges with 2 Ca, and corners with 8 Ag.", "The crystal's strongest bonds, judged by their lengths, formed layers before its relaxation, and now form a three-dimensional network. A bond that joins them, Ag–Cl, has shortened from 3.16 to 2.90 Å.", "The CaCl₂ in the mixture lies 10 meV per atom below a measured form, which is in space group Pnnm (COD 1011280).", "In r²SCAN+rVV10, a gap as narrow as this crystal's is often half the real one, or less."]}, "run_times": {"relaxation_and_ground_state": ["The learned potential PET-MAD, first guess at the structure, which DFT may not use (12 atoms): 11 s on 4 vCPUs (Intel Xeon).", "r²SCAN+rVV10 single point, 3 runs (12 atoms): from 8 s (60 k-points, light settings) to 21 s (36 k-points, spin-polarised) on 4 vCPUs (Intel Xeon), summing to 50 s.", "r²SCAN+rVV10 single point, 26 runs (spin-polarised): from 8 s (12 atoms, 72 k-points, light settings) to 77 s (24 atoms, 160 k-points) on 16 vCPUs (Intel Xeon), summing to 9.4 min.", "r²SCAN+rVV10 relaxation, 5 runs (spin-polarised): from 10 s (12 atoms, 36 k-points, 2 steps) to 87 s (24 atoms, 64 k-points, 6 steps) on 16 vCPUs (Intel Xeon), summing to 2.9 min.", "r²SCAN+rVV10 single point with band energies, 4 runs (24 atoms, 160 k-points, spin-polarised): from 44 s (bands at 17 k-points) to 1.8 min (bands at 80 k-points) on 16 vCPUs (Intel Xeon), summing to 4.7 min.", "Together these used 4.6 vCPU-hours."]}}